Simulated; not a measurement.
{"title": "Diffusion of Li through Hf, by vacancies", "series": ["Guests in Hf, on the host's site", "Li in elemental metals, on the host's site"], "method": "Plane-wave PAW DFT in our DFT code, in a neutral periodic cell of the ideal crystal, of fixed size, at 0 K, with no zero-point energy or spin–orbit coupling. The learned potential PET-MAD-S 1.6 proposed starting structures, and gives none of the values. r²SCAN relaxed them with quicker settings: a 2×2×2 k-mesh, a smearing of 0.2 eV, coarser grids, larger cores for a host's late metals, and plane waves that fade out around 390 eV. r²SCAN's energies are single points at those structures, on a 5×5×5 mesh (interpolated from a coarser one) with that cutoff at 390 eV and a search for lower electronic and magnetic states, and are extrapolated from a smearing of 0.1 eV to none. PBEsol, RPBE and optB86b-vdW gave single points on the coarse mesh, with spin only where r²SCAN has moments and with those structures stretched to each one's own lattice, and take r²SCAN's correction for the mesh.", "search": "The potential found 8 forms and tried 29 paths between them. r²SCAN then made 9 relaxations, screened the saddles that could matter by single points, and made 10 climbing-image elastic bands, from bent starts. No saddle's vibrations were calculated. The search allows one vacancy, within 5.7 Å of the guest, and at most one host atom on a wrong site, so it leaves out clusters of vacancies. This is diffusion through the perfect lattice, while in a real film grain boundaries are often much faster.", "definitions": "The migration barrier is the highest saddle of the lowest path found on which the guest can travel without end, over the defect's lowest form. The pair has to travel as a whole, so the vacancy must also get round the guest, or leave it and come back. A binding energy is positive where the two attract. The activation energies are the highest saddle over the lone guest on its site, with and without the cost of making the vacancy, and hold at low temperature while few guests are paired. But where a vacancy costs less than the binding energy, most guests on these sites are paired in equilibrium, so the one with equilibrium vacancies counts from the pair, and equals the migration barrier. Clusters aren't allowed for. A guest that prefers another sort of site has to pay that difference too. A removed host atom joins the host. A relaxation volume is by how much the defect would swell the crystal at a fixed shape (which the bulk modulus also assumes), and directions are on the conventional cell's three axes.", "known_errors": "Against measurements, the main method's activation energies were 7% off on average (0.23 eV, and at worst 32% too low, for Pt in Pt) for self-diffusion in 9 metals, and 6% off on average (0.22 eV, and at worst 17% too high, for Al in Zr) for 14 solutes in Ni, W, Ti and Zr. Differences between guests in one host were off by 0.28 eV, which is 74% of their mean size, and 10 of the 11 over 0.3 eV had the right sign. That misses our mark for the differences. The barrier wasn't checked apart from the other terms. In tests, a final mesh 1.6 times as dense moved 9 barriers by 0.01 eV on average (0.4% of their size, and 0.03 eV at most), and 21 vacancies' formation energies by 0.03 eV on average (1.4% of their size, and 0.13 eV at most). Cells of twice the size moved 14 barriers by 0.09 eV on average (3.0% of their size, and 0.39 eV at most), and 12 vacancies' formation energies by 0.07 eV on average (2.3% of their size, and 0.29 eV at most). VASP in our DFT code's place moved 7 barriers by 0.01 eV on average (0.3% of their size, and 0.02 eV at most), and 4 vacancies' formation energies by 0.01 eV on average (0.3% of their size, and 0.02 eV at most). The search can miss a lower path or form. Of 53 routes that a test searched again, twice as hard and with other potentials, 4 ended with a saddle or a resting form over 0.1 eV lower, and 2 with one that much higher, by up to 23% of the barrier. Binding energies are less sure in proportion. The denser mesh moved 7 of them by 0.03 eV on average (9% of their size, and 0.06 eV at most), and the larger cells moved 10 by 0.04 eV (10%, and 0.14 eV at most).", "host": {"name": "Hf", "structure": "hexagonal close-packed", "space_group": "P6_3/mmc (194)", "r²SCAN lattice constants, Å": [3.199, 3.199, 5.047], "r²SCAN bulk modulus, GPa": 110, "supercell": "96 sites, at least 12.79 Å from their images"}, "values": {"migration barrier, eV": {"r²SCAN": 0.95, "PBEsol": 0.83, "RPBE": 0.88, "optB86b-vdW": 0.84}, "vacancy's formation energy, eV": {"r²SCAN": 2.52, "PBEsol": 2.35, "RPBE": 2.24, "optB86b-vdW": 2.32}, "activation energy with equilibrium vacancies, eV": {"r²SCAN": 3.43, "PBEsol": 3.17, "RPBE": 3.1, "optB86b-vdW": 3.15}, "binding energy of the lowest pair, eV": {"r²SCAN": 0.04, "PBEsol": 0.02, "RPBE": 0.02, "optB86b-vdW": 0.01}, "activation energy at a fixed concentration of vacancies, eV": {"r²SCAN": 0.91, "PBEsol": 0.82, "RPBE": 0.86, "optB86b-vdW": 0.83}, "r²SCAN binding energy of a pair 5.54 Å apart, partly with the quicker settings, eV": -0.06, "the path's highest hop that moves the guest": {"in which": "the guest moves 3.07 Å", "its top over the lowest pair, eV": {"r²SCAN": 0.67, "PBEsol": 0.62, "RPBE": 0.62, "optB86b-vdW": 0.61}}, "directions": "That barrier is for travel within the (0 0 1) plane or any equivalent. A vacancy that goes further than 5.7 Å from the guest wasn't tried, and might open more directions at that barrier.", "migration barrier in all three dimensions (an upper bound), eV": {"r²SCAN": 1.04, "PBEsol": 0.95, "RPBE": 0.95, "optB86b-vdW": 0.94}, "agreement": "r²SCAN, PBEsol, RPBE and optB86b-vdW put the migration barrier from 0.83 to 0.95 eV, a spread of 13% of r²SCAN's value."}, "rates": {"about": "Each is log₁₀ of a rate in s⁻¹, as ν exp(−E/kT) with that functional's energy. ν is 1.6 THz, the frequency in a sine-shaped well of the limiting hop's r²SCAN height, length and mass. That leaves out the entropy and the number of equivalent hops, which can add two or more decades, and an error of 0.1 eV is 0.75 decades at 400 °C.", "one pair's passages over the highest saddle": {"100 °C": {"r²SCAN": -0.6, "PBEsol": 0.9, "RPBE": 0.3, "optB86b-vdW": 0.9}, "400 °C": {"r²SCAN": 5.1, "PBEsol": 5.9, "RPBE": 5.6, "optB86b-vdW": 5.9}, "800 °C": {"r²SCAN": 7.7, "PBEsol": 8.3, "RPBE": 8.1, "optB86b-vdW": 8.3}}, "one guest atom's, with equilibrium vacancies": {"100 °C": {"r²SCAN": -34.2, "PBEsol": -30.7, "RPBE": -29.7, "optB86b-vdW": -30.4}, "400 °C": {"r²SCAN": -13.5, "PBEsol": -11.6, "RPBE": -11.0, "optB86b-vdW": -11.4}, "800 °C": {"r²SCAN": -3.9, "PBEsol": -2.7, "RPBE": -2.4, "optB86b-vdW": -2.6}}}, "the lowest form, in r²SCAN": {"form": "The guest is on a site of Hf, 0.04 Å from its centre. Empty site: Hf (3.1 Å from the guest).", "guest's nearest atoms' distances, Å": {"Hf": [3.1, 3.1, 3.11, 3.13, 3.13, 3.17, 3.17, 3.18, 3.18, 3.22, 3.22]}, "guest's moment, μB": 0.0, "relaxation volume, Å³": -12.0, "atoms around the guest (x y z from it, Å)": "Hf -1.58 -0.97 2.48; Hf 0.06 1.85 2.48; Hf 1.62 -0.93 -2.49; Hf 0.01 1.84 -2.53; Hf -1.59 -0.93 -2.53; Hf 1.55 -2.76 -0.01; Hf 3.17 0.03 -0.01; Hf -3.18 0.02 -0.02; Hf -1.61 2.75 -0.02; Hf 1.64 2.78 -0.05; Hf -1.59 -2.81 -0.05"}, "the highest saddle, in r²SCAN": {"on a hop in which": "an atom of Hf moves 3.16 Å", "that atom's nearest atoms' distances, Å": {"Hf": [2.75, 2.93, 3.15, 3.25, 3.27, 3.31, 3.32], "Li": [2.91]}, "guest's nearest atoms' distances, Å": {"Hf": [2.91, 3.0, 3.07, 3.07, 3.11, 3.12, 3.14, 3.14, 3.22, 3.27, 3.27]}, "guest's moment, μB": 0.01, "relaxation volume, Å³": -14.3, "atoms around the guest (x y z from it, Å)": "Hf 0.02 -1.32 2.59; Hf 0.00 1.77 -2.43; Hf -1.60 -1.05 -2.40; Hf 1.61 -1.05 -2.40; Hf 3.11 -0.11 0.14; Hf -3.11 -0.11 0.14; Hf 1.62 2.68 0.07; Hf -1.63 2.68 0.07; Hf 0.00 1.83 2.65; Hf 1.54 -2.89 0.10; Hf -1.54 -2.89 0.11"}, "path": {"about": "Energies here are r²SCAN's with the quicker settings, over form A, which is the lowest with the final ones. These hops can be repeated without end, and each round advances the guest by 1.6 Å along [0 1 0] on average.", "forms": {"A": {"energy, eV": 0.0, "form": "The guest is on a site of Hf, 0.04 Å from its centre. Empty site: Hf (3.1 Å from the guest)."}}, "hops": [{"from": "A", "to": "A", "in which": "an atom of Hf moves 3.16 Å", "top, eV": 0.93}, {"from": "A", "to": "A", "in which": "the guest moves 3.07 Å", "top, eV": 0.66}]}, "run_times": ["r²SCAN relaxation of the perfect supercell, in our DFT code (96 atoms): 105 s on 16 vCPUs (AMD EPYC).", "r²SCAN single points at the full cutoff, on the fine mesh with a search for lower electronic states, and on the coarse mesh, in our DFT code, 2 runs (95 to 96 atoms): 1,105 to 1,167 s each on 32 vCPUs (AMD EPYC).", "single points in PBEsol, RPBE, optB86b-vdW, in our DFT code, 2 runs (95 to 96 atoms): 333 to 343 s each on 8 vCPUs (AMD EPYC).", "relaxations of a reference crystal or molecule in each functional, in our DFT code, 4 runs (2 atoms): 8 to 14 s each on 8 vCPUs (AMD EPYC).", "a search for forms and paths with the learned potential PET-MAD-S 1.6, which only proposes structures (95 atoms): 145 s on 8 vCPUs (Intel Xeon).", "a stretch of the search for the lowest path, which is many r²SCAN relaxations and elastic bands, in our DFT code (95 atoms): 224 s on one H100.", "r²SCAN single points at the full cutoff, on the fine mesh with a search for lower electronic states, and on the coarse mesh, in our DFT code, 6 runs (95 to 96 atoms): 53 to 136 s each on one H100.", "single points in PBEsol, RPBE, optB86b-vdW, in our DFT code, 2 runs (95 to 96 atoms): 19 to 90 s each on one H100.", "a search for single sites' forms with the learned potential PET-MAD-S 1.6, which only proposes structures, 2 runs (95 to 96 atoms): 42 to 109 s each on 4 vCPUs (AMD EPYC).", "r²SCAN relaxations of one site, in our DFT code, 2 runs (95 to 96 atoms): 128 to 364 s each on 8 vCPUs (AMD EPYC, AMD EPYC 9755)."]}